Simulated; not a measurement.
{"material": "amorphous Sn₅₆Si₂₀Mg₁₉Ga₅ oxide", "nominal_atomic_percent": {"Ga": 1.8, "Mg": 6.82, "O": 64.09, "Si": 7.18, "Sn": 20.11}, "how_its_cells_were_made": "The learned potential PET-MAD-S 1.6 cooled 6 melts of about 99 atoms (starting temperature 3200 to 3700 K) at 71 to 82 K/ps, with its pressure corrected to DFT's, to 45% of their starting temperature, and then to 300 K in a few ps. VASP, in r²SCAN+rVV10 without spin, then relaxed each glass's atoms and volume at 0 K. Springs kept the hot anions from pairing. So fast a quench leaves more disorder than a real glass has, and the composition may really crystallise or unmix.", "cell": "Number 2 of 6. One cell's values scatter about the glass's.", "atoms_in_the_cell": {"Ga": 2, "Mg": 7, "O": 64, "Si": 7, "Sn": 20}, "structure": {"method": "A learned potential's quench, last relaxed in r²SCAN+rVV10 by our DFT code.", "cubic_cell_side_angstrom": 10.598, "positions_angstrom": {"Ga": [[2.66, 7.06, 2.43], [6.25, 0.72, 4.08]], "Mg": [[0.37, 6.51, 7.47], [6.15, 3.6, 2.38], [6.11, 3.66, 9.83], [7.22, 8.91, 10.58], [0.5, 4.7, 4.31], [1.31, 6.65, 10.3], [2.4, 9.56, 0.29]], "O": [[8.85, 8.18, 9.82], [4.66, 1.49, 3.3], [10.42, 4.6, 6.88], [2.53, 0.87, 4.68], [7.31, 7.75, 4.33], [4.86, 3.99, 3.94], [3.77, 5.14, 6.85], [4.08, 9.96, 1.34], [7.86, 1.17, 7.73], [0.13, 9.8, 0.15], [10.51, 1.25, 5.83], [4.23, 7.75, 7.07], [5.93, 10.05, 9.59], [1.79, 9.41, 6.38], [8.19, 2.99, 5.73], [7.55, 7.66, 1.66], [9.73, 0.68, 2.36], [5.27, 9.69, 3.98], [1.88, 1.2, 7.03], [6.44, 4.92, 5.85], [1.72, 0.35, 1.99], [7.7, 4.73, 0.15], [2.72, 5.78, 0.92], [2.01, 6.8, 6.1], [8.15, 10.49, 4.51], [1.47, 6.29, 3.61], [8.71, 6.49, 7.6], [5.51, 2.03, 8.55], [0.73, 8.03, 8.86], [6.77, 10.27, 1.58], [4.59, 7.31, 1.96], [6.72, 5.43, 3.24], [3.81, 2.03, 10.52], [1.85, 5.74, 8.64], [4.3, 2.65, 6.4], [2.5, 3.1, 2.75], [8.51, 0.57, 10.14], [2.75, 8.58, 3.67], [9.42, 2.91, 0.92], [9.28, 5.58, 4.71], [7.24, 8.92, 7.11], [2.44, 3.28, 8.33], [6.31, 7.1, 9.88], [4.32, 10.43, 7.3], [0.55, 9.96, 4.37], [10.14, 2.23, 8.59], [6.23, 1.08, 5.86], [6.44, 2.27, 0.73], [2.7, 10.55, 9.26], [3.34, 7.92, 9.83], [9.58, 5.24, 2.06], [1.32, 3.28, 0.43], [4.29, 4.84, 9.34], [9.88, 10.16, 8.26], [9.98, 5.51, 10.12], [1.5, 8.1, 1.35], [7.27, 4.12, 8.11], [10.11, 7.91, 6.04], [5.04, 4.52, 1.03], [9.9, 8.08, 3.25], [10.39, 2.93, 3.58], [7.43, 2.03, 3.19], [4.54, 6.47, 4.77], [1.75, 3.59, 5.44]], "Si": [[9.15, 0.98, 8.69], [3.63, 6.59, 6.15], [1.32, 0.26, 5.7], [3.07, 4.8, 8.27], [5.66, 5.3, 4.48], [9.28, 4.53, 0.65], [10.19, 9.04, 9.41]], "Sn": [[0.74, 2.86, 7.11], [3.42, 10.42, 3.2], [3.19, 3.74, 0.92], [0.2, 9.51, 2.18], [6.32, 2.88, 6.79], [6.27, 10.53, 7.63], [8.09, 6.27, 9.43], [4.56, 6.47, 0.05], [9.09, 1.7, 4.47], [3.01, 8.98, 8.02], [1.07, 7.99, 4.77], [0.71, 2.21, 1.96], [3.38, 2.78, 4.62], [8.52, 6.53, 3.11], [6.1, 8.41, 2.76], [8.13, 1.32, 1.31], [8.47, 4.89, 6.43], [8.45, 8.83, 5.6], [3.53, 1.53, 8.18], [5.21, 0.68, 0.39]]}}, "density": {"method": "The volume that VASP's r²SCAN+rVV10 gave after the learned potential's quench.", "known_error": "It was 4% from the measured density (root mean square) in 45 oxide glasses and dense films.", "g_per_cm3": 5.45}, "thermal_conductivity": {"method": "Calculated by the harmonic theory of Allen and Feldman, in r²SCAN+rVV10 without spin, by our plane-wave PAW DFT code. That relaxed the cell's atoms again at its volume, to 0.003 eV/Å, and found its force constants by perturbation theory, at 500 eV and Γ. They were interpolated to 4×4×4 wavevectors, with the long-ranged forces of the Born charges. A mode's diffusivity sums its couplings to the others by the heat flux, and we gave that sum's delta function a Gaussian's standard deviation of 1.2 meV, which is four spacings of the lower half of the modes. The modes have Bose–Einstein statistics, and the structure is frozen at every temperature. Anharmonicity, the long free paths of sound waves, any electrons' heat and a film's interfaces are left out.", "known_error": "It usually reads low, and it failed its check on films. For about 55 bulk oxide glasses at room temperature, it gave a median 0.8 of the measured value, and 0.65 to 1.1 for eight in ten. About a quarter of those were measured as diffusivities, which we multiplied by our own heat capacities. For 19 oxide and nitride films the median was 0.8 too, but that range was 0.5 to 1.6, and it predicted the changes between one laboratory's films no better than assuming none. In–Zn and In–Ga–Zn oxides read 0.45 to 0.75, and no oxide of Hf or Zr could be checked. Other temperatures are nearly unchecked, and the cold values can be much lower still, as Si₃N₄'s was at 100 K.", "at_300_k_w_per_m_k": 0.839, "along_x_y_and_z_at_300_k_w_per_m_k": [0.883, 0.858, 0.776], "by_temperature_w_per_m_k": {"100 K": 0.432, "150 K": 0.596, "200 K": 0.708, "250 K": 0.785, "300 K": 0.839, "400 K": 0.905, "500 K": 0.941, "600 K": 0.963}}, "dielectric_response": {"method": "Perturbation theory in r²SCAN+rVV10 by our DFT code, on a shifted 2×2×2 mesh, with the ions' part from the harmonic modes at Γ. One soft mode can dominate that part in a cell.", "known_error": "These weren't themselves checked against measurements. In 356 oxide cells both constants were a median 2% above those of a method in VASP, whose static constant erred by about 25% against measured oxides. That one was 1.6 to 1.8 times too high for five of nine films with much La or Zr, and only 0.4 to 0.6 of the four highest measured constants, those of Nb₂O₅, SrTa₂O₆, LaLuO₃ and a bismuth borate.", "electronic_dielectric_constant": 3.69, "static_dielectric_constant": 13.9, "mean_born_charges_e": {"Ga": 2.99, "Mg": 2.22, "O": -1.96, "Si": 3.4, "Sn": 4.02}}, "run_times": ["r²SCAN+rVV10 relaxation, perturbation theory with a field and Allen–Feldman sums in our DFT code (100 atoms): 495 s on 16 vCPUs (AMD EPYC)."]}